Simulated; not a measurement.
{"formula": "Li15Pd4", "space_group": "I-43d", "property": "dilute substitutional solute", "of": {"solute": "Si"}, "method": {"name": "r²SCAN supercell, relaxed in a fixed cell and corrected for its strain", "program": "dft", "known_error": "In pure non-magnetic metals, plain r²SCAN missed 22 measured heats of solution by 0.13 eV on average and up to 0.5, 32 changes of volume by 0.6 Å³ and up to 3.8, with transition metals' the worst, and 18 bindings with a vacancy by 0.07 eV and up to 0.2, and all three heats at saturation were 0.3 to 0.7 eV too high; no compound was checked."}, "notes": ["One atom of Si took the place of one of Pd or Li in a supercell of 76 atoms that repeats every 10.6 Å, and the atoms were relaxed in the fixed cell. Each of three unlike sites was calculated.", "An element's sites are numbered in the order in which the structure lists them."], "structure": {"cell": {"a": 10.6}, "sites": [["Li", "12a", 0.375, 0, 0.25], ["Li", "48e", 0.0398, 0.38, 0.1545], ["Pd", "16c", 0.2049, 0.2049, 0.2049]], "relaxed_in": "r²SCAN", "starting_structure": "a calculated one from the Materials Project"}, "values": {"replaces": "Pd", "heat_of_solution_from_its_element_eV": -0.97, "chemical_potential_of_the_replaced_atom_for_that_heat_from_its_element_eV": -1.1, "heat_of_solution_at_saturation_eV": 0.44, "change_of_volume_Å3_per_solute_atom": 0.7}, "ground_state": {"method": "r²SCAN", "program": "dft", "energy_above_hull_meV_per_atom": 0, "magnetic_order": "none"}, "notes_on_the_results": {"notes": ["Its heat of solution on Pd is −0.97 eV, counted from Si (space group Fd-3m), so dissolving it gives off heat. That is for the growth of the host that favours the solute most, with a chemical potential, counted from the element at 0 K, of −1.10 eV for Pd, in equilibrium with elemental Li. The heat would be −0.93 eV on Li2 and −0.75 eV on Li1, in the growth that favours each. So those differences needn't be site preferences. The Si prefers the site of Pd to that of Li2 by 0.08 eV where the host is grown poorest in Pd, and the site of Li2 to that of Pd by 0.13 eV where it is poorest in Li. At saturation the heat on Pd is 0.44 eV, with chemical potentials, counted from the elements at 0 K, of −1.41 eV for Si and −1.10 eV for Pd, in equilibrium with elemental Li and solid Li₃PdSi from our own calculations. That heat depends on how stable solid Li₃PdSi really is, for which only a predicted structure was used. The higher the heat at saturation, the less dissolves.", "With the Si on Pd, relaxing moves the nearest atoms: 12 Li by 0.02 Å inwards on average. The Si stays on the site, and as nearest neighbours has 12 Li at 2.63 to 2.82 Å. By the cell's stress and the host's bulk modulus, each atom of Si would swell the crystal by 0.7 Å³, or 4% of a mean atom's volume. This state has no moments, and no run started with one on the solute.", "On Li2 the Si would change the volume by −6.5 Å³, and has 3 Pd at 2.39 to 2.48 Å and 7 Li at 2.63 to 2.96 Å. On Li1 it would change the volume by −7.6 Å³, and has 4 Pd at 2.56 Å and 8 Li at 2.68 to 2.80 Å.", "No site between the atoms was calculated. Each cell was relaxed again after the Si had been pushed 0.3 Å off its place, so that no symmetry could hold it. That gained no more than 0.02 eV. A lower form may still have been missed. Zero-point motion and the entropy of vibrations are left out."]}, "run_times": {"this_property": ["Choice of a supercell: 3 s on 16 vCPUs (AMD EPYC).", "r²SCAN single point, 9 runs: from 18 s (38 atoms, 256 k-points) to 3.5 min (76 atoms, 128 k-points) on 16 vCPUs, summing to 11 min.", "r²SCAN relaxation in a fixed cell, 9 runs (76 atoms, 3×3×3 k-mesh): from 17 s (4 steps) to 3.7 min (5 steps) on 16 vCPUs, summing to 11 min.", "Together these used 6.0 vCPU-hours.", "Its runs, timed or not, include those on the perfect crystal, but not any shared ones behind its elements' energies and its competing phases."]}}